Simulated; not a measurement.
{"material": "amorphous Sn₆₃Ga₃₂Zn₅ oxide", "family": "amorphous oxide semiconductors", "design": {"base": "Sn", "second": "Zn", "second_percent": 5, "third": "Ga", "third_percent": 32, "fourth": null, "fourth_percent": 0}, "nominal_atomic_percent": {"Ga": 11.47, "O": 64.16, "Sn": 22.58, "Zn": 1.79}, "method": "One cell of this glass, which learned potentials quenched from the melt and DFT then relaxed. One cell's values scatter about the glass's. Springs kept the hot anions from pairing. So fast a quench leaves more disorder than a real glass has, and the composition may really crystallise or unmix. VASP then calculated the cells in r²SCAN+rVV10 at one k-point, without spin. A cell counts as relaxed if no force is over 0.15 eV/Å. A learned potential proposes how the ions follow a strain or a field, and directions in which it slides are pinned. That can leave one cell's modulus a fifth too high. The moduli are Voigt's averages, an upper bound. Neighbours are counted within 1.32 times the cation's usual distance to its three nearest anions, and their means are over the cations. The mean bond length averages each kind of bond's median. The formation energy is from the elements' crystals and molecules, whose runs had their own cutoff and k-meshes, with no correction. The electrons' responses are plain r²SCAN's. ε∞ is from our DFT code, by perturbation theory on a 3×3×3 mesh, with the cells as VASP had relaxed them. The ions' part of κ is VASP's, with Born charges from a finite field at one k-point. The spectrum is VASP's, of independent electrons on a 3×3×3 mesh, with the empty bands raised by HSE06's shift. Tauc's line is fitted where α is 30,000 to 200,000 per cm, and no gap is given where it ends well below the cells' lowest transitions. The index is at 633 nm, from our DFT code's ε∞, with that spectrum's dispersion.", "check_against_measurements": {"summary": "Against measurements on dense films and bulk glasses of oxides and oxynitrides, this method's mean error, and its root-mean-square error in a change, were: density 1% low and 5% (45 cases); Young's modulus 18% low and 21% (29 cases); index 1% high and 3% (34 cases); dielectric constant κ 3% low and 37% (76 cases); Tauc gap 13% low and 23% (31 cases, and 1 with no value). Over amorphous materials of all sorts, they were 1% high and 2% for 50 bond lengths, and 1% high and 13% for 53 coordination numbers. No formation energy or thermal conductivity was compared. Those cases had ε∞ from VASP's finite field at one k-point, so the index and κ with our DFT code's ε∞ haven't been compared with measurements.", "properties": {"density": {"bar": "met", "least_change_taken_as_resolved": "12%"}, "Young's modulus": {"bar": "missed, with an error in a change of 21% (23% among films), against a bar of 11% and 64% for predicting no change", "least_change_taken_as_resolved": "26%"}, "refractive index": {"bar": "missed, with an error in a change of 4.1% among films, against a bar of 3.5% and 19% for predicting no change", "least_change_taken_as_resolved": "7%"}, "dielectric constant κ": {"bar": "missed, with an error in a change of 37% (45% among films), against a bar of 15% and 90% for predicting no change", "least_change_taken_as_resolved": "57%"}, "mean bond length": {"bar": "missed, with an error in a change of 2.7% among films, against a bar of 2% and 22% for predicting no change", "least_change_taken_as_resolved": "4%"}, "mean coordination number": {"bar": "missed, with an error in a change of 13% (15% among films), against a bar of 10% and 69% for predicting no change", "least_change_taken_as_resolved": "17%"}}}, "atoms_in_the_cell": {"Ga": 12, "O": 65, "Sn": 23, "Zn": 1}, "density_g_per_cm3": 6.206, "youngs_modulus_gpa": 140.241, "mean_coordination": 5.444, "mean_bond_length_angstrom": 2.017, "formation_energy_ev_per_atom": -1.809, "static_dielectric_constant": 13.121, "refractive_index": 2.081, "bulk_modulus_gpa": 123.342, "shear_modulus_gpa": 53.507, "electronic_dielectric_constant": 4.136, "hse06_gap_between_levels_at_gamma_ev": 2.445, "failures": [], "structure_from_the_learned_potential": {"cubic_cell_side_angstrom": 10.793, "positions_angstrom": {"Ga": [[1.774, 9.066, 4.12], [6.431, 3.868, 6.851], [3.8, 1.706, 7.813], [3.718, 3.523, 5.328], [5.803, 7.646, 5.587], [2.06, 4.356, 2.738], [7.658, 4.876, 10.219], [3.674, 9.903, 10.257], [3.302, 7.399, 8.011], [3.264, 6.55, 4.768], [10.471, 3.07, 4.217], [8.447, 10.537, 8.845]], "O": [[10.736, 3.796, 8.395], [3.254, 8.563, 0.807], [1.578, 8.695, 7.922], [7.95, 3.608, 5.752], [3.797, 2.045, 4.167], [9.55, 5.537, 10.77], [2.903, 6.998, 2.881], [7.926, 1.32, 2.229], [0.976, 10.792, 4.24], [8.106, 2.956, 10.361], [1.757, 7.6, 5.207], [5.785, 4.172, 10.341], [3.582, 3.98, 1.704], [9.732, 9.14, 8.888], [0.134, 8.019, 0.305], [9.995, 7.176, 2.969], [7.662, 4.537, 8.165], [9.468, 1.536, 4.493], [0.528, 2.212, 0.705], [5.297, 2.864, 7.973], [4.168, 7.22, 6.319], [2.801, 3.666, 9.79], [6.436, 1.301, 5.194], [8.51, 10.626, 6.753], [7.942, 0.152, 10.691], [1.226, 2.739, 3.318], [2.714, 4.803, 4.434], [0.313, 0.471, 6.813], [2.27, 6.086, 10.597], [10.042, 6.051, 5.71], [6.934, 9.309, 8.322], [6.334, 8.897, 2.539], [10.232, 8.626, 5.813], [5.321, 0.494, 2.802], [8.394, 8.435, 0.744], [1.868, 10.512, 10.37], [1.072, 8.985, 2.431], [9.241, 3.693, 3.04], [5.149, 6.823, 3.969], [5.905, 9.486, 5.378], [10.776, 3.605, 5.888], [7.455, 7.237, 6.092], [5.484, 9.544, 0.072], [4.447, 0.373, 6.691], [4.14, 8.923, 8.731], [5.168, 4.498, 5.725], [2.913, 1.223, 1.528], [8.93, 9.429, 3.801], [7.4, 6.775, 9.667], [1.869, 1.349, 8.516], [1.99, 6.1, 7.663], [7.128, 1.111, 8.392], [7.537, 5.096, 1.309], [6.055, 3.505, 3.147], [10.015, 0.879, 9.311], [10.072, 6.439, 8.288], [0.768, 5.398, 2.01], [10.248, 0.126, 1.608], [7.902, 6.012, 3.627], [3.565, 9.476, 3.846], [5.064, 6.365, 1.285], [4.122, 1.055, 9.59], [2.725, 2.773, 6.676], [5.698, 1.606, 0.72], [4.613, 6.472, 9.147]], "Sn": [[1.113, 0.909, 2.391], [6.532, 10.729, 6.848], [6.2, 2.259, 9.728], [0.788, 2.396, 7.226], [9.328, 7.441, 9.962], [5.897, 8.074, 9.485], [7.653, 2.409, 3.977], [4.522, 8.178, 2.322], [9.324, 1.564, 0.384], [0.527, 7.291, 6.866], [0.65, 10.286, 8.726], [4.605, 2.295, 2.26], [9.84, 8.962, 1.965], [8.859, 7.459, 4.714], [6.221, 5.5, 2.737], [1.663, 7.278, 1.303], [2.286, 1.836, 10.442], [4.681, 0.193, 4.646], [9.347, 4.737, 7.089], [9.394, 5.466, 2.051], [4.062, 5.141, 10.636], [9.874, 10.55, 5.318], [6.692, 10.575, 1.445]], "Zn": [[1.239, 5.054, 9.218]]}}, "structure_relaxed_by_dft": {"cubic_cell_side_angstrom": 10.773, "positions_angstrom": {"Ga": [[1.77, 9.048, 4.121], [6.413, 3.864, 6.832], [3.779, 1.695, 7.801], [3.709, 3.51, 5.315], [5.805, 7.616, 5.59], [2.054, 4.348, 2.72], [7.647, 4.866, 10.185], [3.665, 9.904, 10.242], [3.281, 7.392, 8.0], [3.262, 6.532, 4.761], [10.466, 3.069, 4.2], [8.427, 10.518, 8.827]], "O": [[10.688, 3.772, 8.387], [3.245, 8.565, 0.809], [1.578, 8.673, 7.915], [7.942, 3.612, 5.733], [3.789, 2.025, 4.159], [9.549, 5.525, 10.732], [2.893, 6.985, 2.872], [7.92, 1.315, 2.23], [0.978, 0.003, 4.249], [8.088, 2.946, 10.335], [1.746, 7.577, 5.198], [5.77, 4.169, 10.318], [3.582, 3.966, 1.688], [9.715, 9.117, 8.858], [0.135, 8.022, 0.288], [9.981, 7.169, 2.955], [7.645, 4.531, 8.149], [9.459, 1.534, 4.48], [0.527, 2.225, 0.711], [5.272, 2.866, 7.955], [4.157, 7.22, 6.314], [2.788, 3.664, 9.766], [6.423, 1.309, 5.197], [8.491, 10.631, 6.742], [7.952, 0.128, 10.686], [1.241, 2.718, 3.3], [2.699, 4.788, 4.421], [0.325, 0.46, 6.803], [2.261, 6.089, 10.568], [10.029, 6.034, 5.678], [6.919, 9.276, 8.3], [6.342, 8.858, 2.537], [10.204, 8.612, 5.814], [5.324, 0.478, 2.803], [8.369, 8.389, 0.745], [1.842, 10.493, 10.369], [1.071, 8.992, 2.42], [9.233, 3.686, 3.016], [5.145, 6.808, 3.961], [5.915, 9.46, 5.366], [10.769, 3.604, 5.878], [7.463, 7.194, 6.105], [5.482, 9.531, 0.083], [4.43, 0.359, 6.684], [4.13, 8.921, 8.715], [5.156, 4.512, 5.701], [2.917, 1.203, 1.528], [8.908, 9.42, 3.791], [7.385, 6.764, 9.641], [1.864, 1.348, 8.51], [1.977, 6.073, 7.646], [7.094, 1.106, 8.39], [7.525, 5.088, 1.302], [6.043, 3.496, 3.142], [10.0, 0.888, 9.297], [10.053, 6.418, 8.261], [0.758, 5.394, 1.996], [10.228, 0.134, 1.601], [7.884, 6.008, 3.623], [3.562, 9.459, 3.833], [5.054, 6.357, 1.274], [4.109, 1.053, 9.591], [2.705, 2.768, 6.662], [5.701, 1.599, 0.722], [4.599, 6.46, 9.128]], "Sn": [[1.121, 0.883, 2.393], [6.512, 10.708, 6.844], [6.173, 2.263, 9.711], [0.781, 2.389, 7.217], [9.312, 7.426, 9.929], [5.877, 8.059, 9.475], [7.646, 2.401, 3.971], [4.521, 8.165, 2.313], [9.306, 1.572, 0.387], [0.525, 7.271, 6.849], [0.647, 10.265, 8.715], [4.604, 2.279, 2.255], [9.814, 8.953, 1.955], [8.845, 7.45, 4.704], [6.207, 5.488, 2.729], [1.659, 7.279, 1.294], [2.271, 1.845, 10.433], [4.677, 0.183, 4.643], [9.327, 4.727, 7.062], [9.381, 5.46, 2.032], [4.047, 5.133, 10.607], [9.856, 10.533, 5.314], [6.696, 10.544, 1.453]], "Zn": [[1.203, 5.051, 9.212]]}}, "run_times": ["r²SCAN response to a field in our DFT code, 4 runs (98 to 103 atoms): 26 to 34 s each on one H100."]}